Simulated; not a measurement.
{"formula": "YSe2Cl2", "space_group": "C2/m", "property": "band gap", "method": {"name": "HSE06, without phonons or spin–orbit coupling, but for the values that name the coupling", "program": "dft", "known_error": "In our tests on 150 semiconductors to which it gave 1 to 4 eV, HSE06 missed the measured gap by 0.3 eV on average, and was up to about 1 eV too narrow in ionic ones."}, "notes": ["HSE06's band edges were sought on its k-mesh, at points where the ground state's bands lie at or near their edges, and where its own levels pointed to a narrower gap. So a place that symmetry doesn't fix is usually taken from those bands, and is only rough.", "Coordinates of k are in the reciprocal axes of the conventional cell."], "structure": {"cell": {"a": 6.908, "b": 13.65, "c": 6.754, "beta": 110.45}, "sites": [["Y", "4g", 0, 0.1704, 0], ["Se", "4i", 0.1087, 0, 0.3003], ["Se", "4i", 0.2912, 0, 0.0793], ["Cl", "8j", 0.2063, 0.2228, 0.7421]], "relaxed_in": "r²SCAN+rVV10", "starting_structure": "a calculated one from the Open Quantum Materials Database"}, "values": {"band_gap_eV": 1.63, "gap_type": "indirect", "valence_top_at": "near k = (0.48, 0, −0.57)", "conduction_bottom_at": "near k = (0.22, 1, 0.31)", "least_direct_gap_eV": 1.76, "least_direct_gap_at": "near k = (0.25, 0, 0.31)", "band_gap_with_spin_orbit_eV": 1.63}, "ground_state": {"method": "r²SCAN+rVV10", "program": "dft", "energy_above_hull_meV_per_atom": 78, "band_gap_eV": 1.03, "magnetic_order": "none"}, "notes_on_the_results": {"notes": ["Spin–orbit coupling doesn't change the gap in r²SCAN on this structure, and so is taken not to change HSE06's."]}, "run_times": {"this_property": ["HSE06 single point with band energies (10 atoms, 48 k-points, bands at 6 k-points): 28 s on 16 vCPUs (Intel Xeon).", "r²SCAN single point, 2 runs (10 atoms): 11 s (36 k-points) and 22 s (135 k-points) on 4 vCPUs (Intel Xeon).", "r²SCAN single point with band energies (10 atoms, 36 k-points, bands at 81 k-points): 8 s on 16 vCPUs (Intel Xeon).", "r²SCAN single point with band energies, 2 runs (10 atoms, 36 k-points): 13 s (bands at 15 k-points) and 18 s (bands at 40 k-points) on 4 vCPUs (Intel Xeon).", "r²SCAN+SOC single point with band energies (10 atoms, 36 k-points, with a search for the band edges over many further k-points): 13 s on 16 vCPUs (Intel Xeon).", "Together these used 17 vCPU-minutes.", "Of these, the runs added for a study of the band edges with spin–orbit coupling (methods run: r²SCAN, r²SCAN+SOC) used 9.9 vCPU-minutes.", "A calculation may also rest on runs that weren't added for it."]}}